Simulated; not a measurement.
{"formula": "Cr5Ga", "space_group": "Cmmm", "property": "magnetocrystalline anisotropy and orbital moments", "method": {"name": "r²SCAN with spin–orbit coupling, in the projected form, by second variation", "program": "dft", "known_error": "Our tests hardly cover such a crystal, and so don't give its error. r²SCAN has no unique form for spins that can tilt. On 60 random magnets with small cells, in the DFT code but with older PAW data and coarser k-meshes, the spin–orbit part in its multicollinear form, which we trust less, differed from the projected form's by a median of 21%, and had the other sign for 6. In the projected form, second variation came within 10% of self-consistent runs for 56 of the 58 of those that had both."}, "notes": ["The anisotropy is for 0 K, and includes the dipolar energy. We haven't tested the orbital moments against measurements.", "The remaining notes are on the crystal's structure and ground state.", "r²SCAN puts the magnetic metals Cr, Fe and Co too low in energy beside many of their compounds, so one that has been made can seem unstable, most of all where that element is among its competing phases.", "r²SCAN can choose the wrong magnetic order, or give one to a crystal that really has none."], "caution": "Some of these results are doubtful; see the notes after them.", "structure": {"cell": {"a": 4.211, "b": 8.909, "c": 4.22}, "sites": [["Cr", "2a", 0, 0, 0], ["Cr", "4i", 0, 0.3292, 0], ["Cr", "4j", 0, 0.1739, 0.5], ["Ga", "2c", 0.5, 0, 0.5]], "relaxed_in": "r²SCAN", "starting_structure": "a calculated one from the Alexandria database"}, "values": {"anisotropy_constant_MJ_per_m3": 0.025, "anisotropy_energy_meV_per_magnetic_atom": 0.0025, "easy_axis": "c", "hard_axis": "a", "direction_is_clear_of_the_known_error": false, "orbital_moments_μB": {"spins along c": {"Cr1": -0.012, "Cr2": -0.01, "Cr3": -0.009}, "spins along b": {"Cr1": -0.012, "Cr2": -0.01, "Cr3": -0.01}}}, "ground_state": {"method": "r²SCAN", "program": "dft", "energy_above_hull_meV_per_atom": 5, "magnetic_order": "antiferromagnetic"}, "notes_on_the_results": {"notes": ["In the calculated order, spins are opposed in all of the Cr3–Cr3 pairs at 2.50 Å and in all of the Cr2–Cr3 pairs at 2.52 Å. An element's sites are numbered as they come in the structure. The real crystal's pattern can be another.", "These values may be far off, even in sign, since it is an insulator whose Cr has 3 of one spin's d orbitals, and none of the other's, over 80% full, but doesn't lie in an octahedron of anions.", "Spin–orbit coupling is added to the collinear state by second variation. In r²SCAN the spin moments within atomic spheres are Cr1 ±2.69, Cr2 ±2.51, Cr3 ±2.42 μB. Without spin–orbit coupling, and on a rough k-mesh, the gap is about 0.4 eV.", "The easiest direction comes out as c. Spins along b cost 0.0025 meV per magnetic atom more, and along a, the hardest, 0.0096. The barrier between the first two is K = 0.0252 MJ/m³, to within about 0.0014 from the k-points and their smearing. K is less than semilocal functionals usually miss by in an insulator, so which direction is easier isn't settled.", "In meV per magnetic atom, the energy along b less that along c is made of +0.0002 from spin–orbit coupling in second variation and +0.0023 from the dipolar fields between the atoms (without a sample's shape). Half the change in each element's spin–orbit energy is Cr +0.0005, Ga −0.0003. That splits what two elements cause together equally between them, and would add up to the first part if second order were exact.", "Orbital moments are means over a site's atoms, projected on orthogonalised (Löwdin) atomic orbitals, in second variation, and positive where parallel to the atom's spin.", "The dipolar part is summed over the spin density of the run without spin–orbit coupling. It leaves out each atom's field on itself, taking an atom to be all the points that lie nearest to it. With touching spheres as the atoms, it would be +0.0024 meV per magnetic atom, in place of +0.0023.", "In its projected form, r²SCAN sees the spin density only along the direction that is being tested, so a tilt of the spins away from that direction has no exchange field.", "The finest k-mesh has 1,176 points, with a smearing of 0.05 eV. The directions are compared by their free energies at that smearing. The PAW data and the cutoff, of 528 eV, are the defaults of the DFT code.", "The remaining notes are on the crystal's structure and ground state.", "Calculated moments can open a gap as narrow as this crystal's in one that is really a metal, as r²SCAN's do in TaSe₂, though a real gap may also be wider."]}, "run_times": {"this_property": ["r²SCAN single point (12 atoms, 147 k-points, spin-polarised): 16 s on 4 vCPUs (Intel Xeon).", "NumPy and SciPy, dipolar sum over the spin density: 5 s on 4 vCPUs (Intel Xeon).", "r²SCAN single point with force-theorem magnetic anisotropy, continued from the converged state (12 atoms, 147 k-points, 1,176-point k-mesh for the non-self-consistent bands, spin-polarised): 5.0 min on 4 vCPUs (Intel Xeon).", "Together these used 21 vCPU-minutes."]}}